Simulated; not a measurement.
{"formula": "Sr5Cr3O12F", "space_group": "P2_1", "property": "relaxed structure and formation energy", "method": {"name": "r²SCAN+U (U = 1 eV on Cr)", "program": "dft", "known_error": "On oxides and halides with a U in our tests, it missed measured formation enthalpies by 0.03 eV per atom and volumes by 1% on average. Its competing phases and elements may have used any of our builds. Put on one zero, their energies agreed within 0.13 meV per atom in nine of ten, but about one magnetic run in fifty ended in another state."}, "notes": ["A learned potential took the relaxation's first steps, and DFT finished it. No distortion of lower symmetry was looked for, except any that an order of spins or orbitals brings, so the crystal may be unstable against one.", "The hull is built from a list of measured and predicted phases of these elements, in the same method. Most of those were relaxed by a learned potential and then loosely by DFT, which in a few left the potential's cell as it was.", "The energies of the metals with a U, and of O₂, F₂ and Cl₂, each have a shift that is fitted to measured formation enthalpies.", "In our tests on fluorides of Cr and Co, the method favoured the metal's higher valence by about 0.2 eV per metal atom, which bears on the energy above the hull.", "A label such as Sr1 counts that element's sites, in the structure's order.", "The formation energy is relative to fcc Sr (ferromagnetic in r²SCAN, unlike the real metal; the moments lower that metal by about 8 meV per Sr atom), Cr's fitted energy, O₂'s fitted energy and F₂'s fitted energy.", "r²SCAN+U can choose the wrong magnetic order, or give one to a crystal that really has none.", "With a U, an order of the d orbitals can distort a crystal far more than it really does."], "caution": "Some of these results are doubtful; see the notes after them.", "values": {"formation_energy_eV_per_atom": -2.803, "energy_above_hull_meV_per_atom": 0, "band_gap_eV": 0.54, "gap_is_direct": true, "least_direct_gap_eV": 0.54, "density_g_per_cm3": 4.19, "volume_Å3_per_atom": 15.19, "magnetic_order": "ferromagnetic", "kind_of_order_is_decided_in_this_method": false, "net_moment_μB_per_formula_unit": 3.0, "dimensions_of_bonding": 3, "is_polar": true, "nearest_neighbours_Å": {"Cr–O": 1.69, "Sr–F": 2.44, "Sr–O": 2.51}, "neighbours": {"Sr1, Sr2 and Sr3": "1 F at 2.44 Å and 6 O at 2.51 to 2.73 Å [distorted SrFO₆ pentagonal bipyramid]", "Sr4 and Sr5": "9 O at 2.56 to 3.03 Å", "Cr1, Cr2 and Cr3": "4 O at 1.69 to 1.70 Å [CrO₄ tetrahedron, angles 106 to 116°]", "O1, O5 and O8": "1 Cr at 1.69 Å and 3 Sr (2 at 2.51 to 2.64 and 1 at 2.97 to 3.03 Å)", "O2, O3, O4, O6, O7, O9, O10, O11 and O12": "1 Cr at 1.69 to 1.70 Å and 3 Sr at 2.51 to 2.90 Å", "F": "3 Sr at 2.44 Å"}, "shortest_distances_of_other_pairs_Å": {"Sr–Cr": 3.28, "Sr–Sr": 3.72}, "lowest_mixture_of_other_formulas": [{"formula": "Sr3Cr2O8", "space_group": "C2", "share_of_atoms": 0.929, "formation_energy_eV_per_atom": -2.668, "structure_is_from": "the Materials Project"}, {"formula": "SrF2", "space_group": "Fm-3m", "share_of_atoms": 0.071, "formation_energy_eV_per_atom": -4.254, "structure_is_from": "the Materials Project"}], "energy_above_that_mixture_meV_per_atom": -21}, "structure": {"cell": {"a": 9.952, "b": 7.437, "c": 9.953, "beta": 119.99}, "sites": [["Sr", "2a", 0.0095, 0, 0.2598], ["Sr", "2a", 0.2407, 0.9968, 0.75], ["Sr", "2a", 0.2496, 0.4976, 0.5096], ["Sr", "2a", 0.3331, 0.749, 0.1686], ["Sr", "2a", 0.3337, 0.249, 0.1654], ["Cr", "2a", 0.0304, 0.5003, 0.1309], ["Cr", "2a", 0.3689, 0.4964, 0.8992], ["Cr", "2a", 0.3996, 0.9969, 0.5305], ["O", "2a", 0.0891, 0.3171, 0.2475], ["O", "2a", 0.0942, 0.6829, 0.2478], ["O", "2a", 0.1282, 0.5014, 0.0312], ["O", "2a", 0.1662, 0.9958, 0.9793], ["O", "2a", 0.2507, 0.6781, 0.8367], ["O", "2a", 0.2535, 0.3128, 0.8497], ["O", "2a", 0.3131, 0.0011, 0.3339], ["O", "2a", 0.34, 0.1792, 0.5887], ["O", "2a", 0.3483, 0.8134, 0.5947], ["O", "2a", 0.403, 0.4975, 0.3722], ["O", "2a", 0.4685, 0.5004, 0.0966], ["O", "2a", 0.4796, 0.4977, 0.8133], ["F", "2a", 0.0004, 0.9926, 0.5002]], "relaxed_in": "r²SCAN+U (U = 1 eV on Cr)", "before_relaxation": {"source": "a calculated one from the Materials Project", "space_group": "P6_3/m", "cell": {"a": 9.925, "c": 7.447}, "sites": [["Sr", "4f", "1/3", "2/3", 0.0007], ["Sr", "6h", 0.0097, 0.25, 0.25], ["Cr", "6h", 0.3997, 0.369, 0.25], ["O", "6h", 0.1669, 0.6892, 0.25], ["O", "6h", 0.5312, 0.1291, 0.25], ["O", "12i", 0.091, 0.3444, 0.5658], ["F", "2a", 0, 0, 0.25]]}}, "notes_on_the_results": {"notes": ["The lowest orders that were compared lie within 1 meV per magnetic atom of each other, so in this method the crystal would order only below about 10 K, if at all, unless other pairs of spins couple more strongly.", "The crystal's structure is within 0.1 Å of space group P6_3.", "The crystal's relaxation began in space group P6_3/m with 42 atoms in the primitive cell, and didn't keep that symmetry.", "Through their 6 O and 1 F, Sr1 to Sr3 each share edges with 4 Sr and 1 Cr, and corners with 6 Sr and 4 Cr. Through their 9 O, Sr4 and Sr5 each share faces with 2 Sr, edges with 6 Sr and 3 Cr, and corners with 3 Cr. Through its 4 O, each Cr shares edges with 3 Sr, and corners with 6 Sr.", "Another structure of this formula, one from the Materials Project in space group P6_3/m, is level with the crystal, and has nearly the same volume.", "The magnetic order is undecided, since the lowest states are too close to rank with confidence.", "The gap depends on the order: in r²SCAN+U and on the same k-points, another state, with opposed spins and no net moment, has a gap that is 0.07 eV wider.", "Occupations of the d shells' natural orbitals, out of 1 for each spin, with U = 1 eV on Cr: Cr2, majority 0.97, 0.43, 0.42 × 2, 0.38 and minority 0.39, 0.38, 0.37, 0.33, 0.26; Cr3, majority 0.97, 0.43, 0.42 × 2, 0.38 and minority 0.39, 0.38, 0.37, 0.33, 0.27; Cr1, majority 0.97, 0.44, 0.42 × 2, 0.38 and minority 0.39, 0.38, 0.37, 0.33, 0.27.", "The electrons with a U may settle in several states, and this is the lowest that a search found in this cell. The orbitals with a U have less symmetry than the starting structure, and the atoms were free to follow.", "The band gap is direct, at Γ. Both edges of the gap belong to the majority spin. The valence bands are as high at the zone-boundary point k = (0.5, 0, 0), to within 0.01 eV. Here k is in the reciprocal axes of the conventional cell.", "In our tests on oxides of tetravalent or pentavalent Cr, so narrow a gap in r²SCAN with a U was typically a quarter of HSE06's. So it may be several times too narrow, though the only one that we could set against measurement was too wide."]}, "run_times": {"relaxation_and_ground_state": ["The learned potential PET-OMat, first guess at the structure, which DFT may not use (42 atoms): 11 s on 4 vCPUs (Intel Xeon).", "r²SCAN+U single point, 52 runs: from 13 s (42 atoms, 3×3×3 k-mesh, spin-polarised) to 2.1 min (42 atoms, 96 k-points, spin-polarised) on 16 vCPUs (AMD EPYC), summing to 48 min.", "r²SCAN+U search for the lowest filling of the orbitals (42 atoms, 2×2×2 k-mesh, spin-polarised, light settings): 13 min on 16 vCPUs (AMD EPYC).", "r²SCAN+U search for the lowest filling of the orbitals, 2 runs (42 atoms, 6 k-points, spin-polarised, light settings): 66 s to 12 min each on 4 vCPUs (AMD EPYC).", "r²SCAN+U relaxation, 8 runs (spin-polarised): from 1.8 min (42 atoms, 72 k-points, 2 steps) to 4.0 min (84 atoms, 36 k-points, 2 steps) on 16 vCPUs (AMD EPYC), summing to 19 min.", "r²SCAN+U single point with band energies, 2 runs (42 atoms, 72 k-points, spin-polarised): 1.8 min (bands at 15 k-points) and 2.9 min (bands at 66 k-points) on 16 vCPUs (AMD EPYC).", "Together these used 23 vCPU-hours."]}}